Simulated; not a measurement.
{"formula": "Ba6Ga5N", "space_group": "R-3c", "property": "plasma frequency and Fermi velocity", "method": {"name": "r²SCAN", "program": "The DFT code and BoltzTraP2 26.3.1", "known_error": "In our tests on 28 metals, its plasma frequencies missed the measured ones by 13% in the median and were mostly too high, most of all in the magnets Fe and FeSn, at 1.7 and 2.6 times the measured."}, "notes": ["BoltzTraP2 interpolated the bands from 598 irreducible k-points. The sums over the Fermi surface are at 300 K, without spin–orbit coupling. The plasma frequency is Drude's, unscreened. All electrons are taken to have one mean free path λ, which isn't calculated. Correlations that make electrons heavier are left out."], "values": {"plasma_frequency_eV": 0.98, "rms_fermi_velocity_1e5_m_per_s": 1.55, "resistivity_times_mean_free_path_1e-16_ohm_m2": 88.2, "lowest_plasma_frequency_eV": 0.83, "highest_plasma_frequency_eV": 1.22, "resistivity_times_mean_free_path_along_best_axis_1e-16_ohm_m2": 60.3, "resistivity_times_mean_free_path_along_worst_axis_1e-16_ohm_m2": 115}, "structure": {"cell": {"a": 7.904, "c": 41.942}, "sites": [["Ba", "36f", 0.0082, 0.4426, 0.2025], ["Ga", "12c", 0, 0, 0.1983], ["Ga", "18e", 0.8002, 0, 0.25], ["N", "6b", 0, 0, 0]], "relaxed_in": "r²SCAN", "starting_structure": "a calculated one from the Materials Project"}, "ground_state": {"method": "r²SCAN", "program": "dft", "energy_above_hull_meV_per_atom": 0, "magnetic_order": "none"}, "notes_on_the_results": {"notes": ["The plasma frequency is 0.83 eV in the ab plane and 1.22 along c, with a root mean square of 0.98.", "The resistivity times λ is 115 × 10⁻¹⁶ Ω m² in the ab plane and 60.3 along c, with a harmonic mean of 88.2."]}, "run_times": {"this_property": ["r²SCAN single point with band energies, 9 runs (24 atoms, 64 k-points): from 10 s (bands at 16 k-points) to 2.7 min (bands at 598 k-points) on 16 vCPUs (AMD EPYC), summing to 11 min.", "BoltzTraP2, band interpolation and Boltzmann transport, 5 runs (24 atoms, 6 bands): from 2 s (16 irreducible k-points) to 5 s (598 irreducible k-points) on 4 vCPUs (AMD EPYC), summing to 15 s.", "Together these used 3.0 vCPU-hours."]}}